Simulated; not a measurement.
{"formula": "La2TlGe2", "space_group": "P4/mbm", "property": "Bader charges", "method": {"name": "r²SCAN, with Bader's analysis of the density", "program": "our DFT code", "known_error": "In our tests on over 100 crystals, our DFT code's and VASP's mean charges of an element differed by 0.01 e in the median, and by about 0.3 e at most, in perchlorates, where our DFT code's match a calculation with all the electrons."}, "notes": ["A Bader charge is not an oxidation state: in a salt it's usually smaller, and in an alloy it also counts how the atoms share the space.", "Our own script averages the atoms' charges, and gives any maximum of the density on a bond between two like atoms of a non-metal or metalloid to those atoms.", "Electrons between the atoms, as in an electride, count as an atom's unless the density has a maximum there.", "The values leave out spin–orbit coupling."], "values": {"mean_charges_e": {"La": 1.44, "Tl": -0.55, "Ge": -1.16}, "mean_basin_volumes_Å3": {"La": 24.2, "Tl": 32.8, "Ge": 27.3}}, "structure": {"cell": {"a": 7.896, "c": 4.357}, "sites": [["La", "4g", 0.1815, 0.6815, 0], ["Tl", "2b", 0, 0, 0.5], ["Ge", "4h", 0.388, 0.888, 0.5]], "relaxed_in": "r²SCAN", "starting_structure": "a calculated one from the Alexandria database"}, "ground_state": {"method": "r²SCAN", "program": "our DFT code", "energy_above_hull_meV_per_atom": 0, "magnetic_order": "none"}, "run_times": {"this_property": ["Our DFT code, r²SCAN single point with Bader charges (10 atoms, 350 k-points): 45 s on 4 vCPUs (Intel Xeon)."]}}